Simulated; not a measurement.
{"formula": "YMgSe2", "space_group": "R3m", "property": "band gap", "method": {"name": "HSE06, without phonons or spin–orbit coupling", "program": "dft", "known_error": "In our tests HSE06 left no gap in two magnets that are measured to have one of about 1 eV or more."}, "notes": ["The calculation keeps the crystal's symmetry, so it could miss a gap that needs orbitals or charges to order, or atoms to pair.", "The remaining notes are on the crystal's structure and ground state.", "r²SCAN can give a metal moments that are too large, or that the real one lacks, and can choose the wrong order."], "caution": "The crystal's structure or ground state is in some doubt; see the notes after the results.", "values": {"band_gap_eV": 0.0, "sizes_of_the_largest_moments_within_atomic_spheres_μB": {"Y": 0.33}}, "structure": {"cell": {"a": 3.876, "c": 20.822}, "sites": [["Y", "3a", 0, 0, 0], ["Mg", "3a", 0, 0, 0.1678], ["Se", "3a", 0, 0, 0.5745], ["Se", "3a", 0, 0, 0.7576]], "relaxed_in": "r²SCAN", "starting_structure": "a calculated one from the Alexandria database"}, "ground_state": {"method": "r²SCAN", "program": "dft", "energy_above_hull_meV_per_atom": 72, "band_gap_eV": 0.0, "magnetic_order": "ferromagnetic", "kind_of_order_is_decided_in_this_method": false}, "notes_on_the_results": {"notes": ["The valence and conduction bands overlap, by at least 0.09 eV.", "It isn't counted as a half-metal in HSE06: the minority spin has a gap of 3.20 eV, but the Fermi level lies at or beyond its upper edge.", "The remaining notes are on the crystal's structure and ground state.", "The magnetic order is undecided, since the lowest states are too close to rank with confidence.", "The Y ions lie on a symmetry axis and, by a rough count from the net moment, may have their d level partly filled, and no run started from a Jahn–Teller distortion that alternates from ion to ion. So r²SCAN could have missed a gap that needs such a distortion, or an order of the orbitals or charges."]}, "run_times": {"this_property": ["HSE06 single point with band energies (4 atoms, 196 k-points, bands at 5 k-points, spin-polarised): 29 s on 16 vCPUs (AMD EPYC)."]}}